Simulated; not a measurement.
{"formula": "Al2O3", "space_group": "Pna2_1", "property": "point defect", "of": {"defect": "Mg on Al's site", "site": ["Al", "4a", 0.1837, 0.66, 0.0098]}, "method": {"name": "DD-RSH-CAM supercell at one k-point, with the atoms held where r²SCAN left them after a search in PBEsol, and corrected for its size", "program": "VASP 6.6.1, with our DFT code for the band gap and the permittivities, and pydefect 0.10.1 for the correction", "known_error": "Four deep acceptors' levels were 0.4 to 1.2 eV deeper than measured."}, "notes": ["This Mg has no valence electron left to give once the defect's charge is −1, so at +1 the further holes are on the host's atoms, some of which may have formed a new bond. Only the nearest neighbours are listed, so longer bonds may be left out.", "The remaining notes are on the crystal's structure and ground state.", "A real form can lie above another if it is made at high pressure or temperature. DFT can also misrank two forms, as r²SCAN puts rutile above anatase, and hcp Co above bcc.", "The gap in r²SCAN is typically 20 to 30% too narrow, by our tests."], "caution": "Some of these results are doubtful; see the notes after them.", "structure": {"cell": {"a": 4.837, "b": 8.312, "c": 8.937}, "sites": [["Al", "4a", 0.1732, 0.0305, 0], ["Al", "4a", 0.1837, 0.66, 0.0098], ["Al", "4a", 0.1861, 0.346, 0.7881], ["Al", "4a", 0.177, 0.3476, 0.2007], ["O", "4a", 0.0204, 0.8243, 0.1288], ["O", "4a", 0.0216, 0.4881, 0.6353], ["O", "4a", 0.0186, 0.1685, 0.1411], ["O", "4a", 0.1567, 0.6686, 0.3742], ["O", "4a", 0.157, 0.999, 0.4054], ["O", "4a", 0.1567, 0.3388, 0.3997]], "relaxed_in": "r²SCAN", "starting_structure": "a measured one from the Crystallography Open Database"}, "values": {"host_band_gap_eV": 9.08, "stable_charges": [1, 0, -1], "further_charges_may_be_stable": true, "transition_levels": [{"charges": "+1/0", "above_valence_band_eV": 0.47, "below_conduction_band_eV": 8.6}, {"charges": "0/-1", "above_valence_band_eV": 2.7, "below_conduction_band_eV": 6.37}]}, "measured": ["Measured on Al2O3 (sapphire, R-3c): defect level above the valence band 0.7 eV (single crystal, for Mg, 220 to 300 K, acceptor, thermal energy to free trapped hole, compensated crystals after UV excitation, thermal recombination kinetics).", "Measured on Al2O3 (phase not stated): defect level above the valence band 0.7 eV (for Mg, acceptor, Al site, hole emission energy, thermal annealing kinetics).", "Measured on Al2O3 (phase not stated): defect level above the valence band 0.7 eV (for Mg, acceptor on Al site, hole release energy)."], "ground_state": {"method": "r²SCAN", "program": "our DFT code", "energy_above_hull_meV_per_atom": 25, "magnetic_order": "none"}, "notes_on_the_results": {"notes": ["Charges from +1 to −1 were calculated, in a supercell of 80 atoms whose images lie 9.6 Å apart. There, at one mean-value k-point, away from Γ, VASP relaxed nine defect structures with PBEsol, and then, with r²SCAN, the best at each charge that the defect held. A relaxation stops, often at its first step in the second functional, once it is predicted to gain under 4 meV more in the first or 8 meV in the second, and that gain is counted. One that runs out of steps may have up to 50 meV left. The size correction (after Kumagai and Oba) uses a static permittivity of 11.0 to 11.5 by axis. Of three sites it is on the one that is lowest at a charge of −1, by 0.15 and 0.18 eV in PBEsol. Its other charges were started only there, and on another site its levels may differ. Of the four sites that Al has, only three were calculated.", "VASP then ran DD-RSH-CAM on three of the defect's structures and on the perfect cell, with the atoms held. Those are the states that were stable in r²SCAN or might become so, and the hybrid hasn't tested any other charge. The valence-band top is the perfect cell's highest level, moved by r²SCAN's step from its k-point to the true top, and the gap of 9.1 eV is DD-RSH-CAM's by our DFT code. DD-RSH-CAM's share of exact exchange falls from 100% at short range to 33% at long range, which is the inverse of the crystal's electronic permittivity, and is half way between at 0.3 Å.", "As the Fermi level rises through the gap, the defect's charge goes from +1 to 0, then −1. (+1/0) lies 0.47 eV above the valence-band top and 8.60 eV below the conduction-band bottom. (0/−1) lies 2.70 eV above the valence-band top and 6.37 eV below the conduction-band bottom.", "Counting from the valence-band top, the study from r²SCAN's energies, in HSE06's gap of 7.0 eV, has (0/−1) at 1.95 eV. That puts (0/−1) 5.05 eV below HSE06's conduction-band bottom. That study's energy at a charge of 0 isn't plain r²SCAN's, whose self-interaction tends to spread a carrier. The trapped hole's energy is taken from its orbital, as calculated in the same structure without that carrier.", "At a charge of −1, it has 6 O at 1.91 to 2.05 Å, where Al had 6 O at 1.80 to 1.95 Å. At a charge of 0, with one unpaired electron and 85% of the atoms' spin on one O, it has 6 O at 1.99 to 2.03 Å, where Al had 6 O at 1.80 to 1.95 Å. At a charge of +1, it has 6 O at 1.91 to 2.05 Å, where Al had 6 O at 1.80 to 1.95 Å, and 2 O atoms have moved 0.6 to 0.7 Å off their sites.", "At a charge of +1, DD-RSH-CAM leaves a force of 1.7 eV/Å, net of any in the perfect cell, on an atom, so that state might gain up to some tenths of an eV by relaxing. With self-interaction taken out, the study in r²SCAN traps a hole 1.95 eV from the valence-band top, at a charge of 0. Methods can differ by half an eV or more on such a carrier, even on one structure.", "No starting structure put a second hole into the first one's distortion, so a state with two may lie lower than any here, which would deepen its level or add one.", "In the study in r²SCAN, the last hole at a charge of +1 is bound hardly more deeply, if at all, than one that traps itself in the perfect crystal, which gains 1.28 eV with its self-interaction avoided. So it may belong or pass to the host, and that charge may not be stable. In our tests on nine oxides of Zn, Cd or main-group metals, DD-RSH-CAM's gap was always wider than the measured one, by 0.7 eV on average. So this gap may be too wide, and levels may lie nearer one edge or both than is given.", "The remaining notes are on the crystal's structure and ground state.", "The crystal lies 25 meV per atom above another structure of this formula, a measured one (COD 2300448) in space group R-3c."]}, "run_times": {"this_property": ["Our DFT code, r²SCAN DFPT permittivity and Born charges with their ground state (40 atoms, 24 k-points, further k-points of its own for the field's response): 20 s on 16 vCPUs (AMD EPYC).", "Our DFT code, RPA@r²SCAN dielectric matrix at one q-point with its ground state (40 atoms, 2 k-points, 1,499 empty bands, 150 eV screening cutoff): 49 s on 16 vCPUs (AMD EPYC).", "Our DFT code, DD-RSH-CAM single point (40 atoms, 16 k-points): 92 s on 16 vCPUs (AMD EPYC).", "Our DFT code, r²SCAN single point (40 atoms, 24 k-points): 17 s on 4 vCPUs (AMD EPYC).", "Our DFT code, HSE06 single point (40 atoms, 16 k-points): 67 s on 16 vCPUs (AMD EPYC).", "Our DFT code, r²SCAN single point with band energies (40 atoms, 54 k-points, bands at 4 k-points): 10 s on 16 vCPUs (AMD EPYC).", "Our DFT code, r²SCAN DFPT Γ-point phonons, permittivity and Born charges with their ground state (40 atoms, 24 k-points, further k-points of its own for the field's response): 94 s on 16 vCPUs (AMD EPYC).", "pydefect, finite-size charge corrections, 19 runs: 1 to 2 s each on 4 vCPUs, summing to 36 s.", "Its runs, timed or not, include those on the perfect crystal, and the semilocal search for the defect's structures."]}}